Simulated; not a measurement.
{"formula": "U3ScSb5", "space_group": "P6_3/mcm", "property": "electric field gradients and quadrupole couplings", "method": {"name": "r²SCAN+rVV10", "program": "dft", "known_error": "In our tests on 74 crystals, none a known magnet or with a U, 83 quadrupole couplings lay typically 10% from the measured ones, but small ones can be far off, and in four salts with nearly degenerate d orbitals Fe's Mössbauer splittings were mostly 1.6 to 3 times too large."}, "notes": ["The gradients are for atoms at rest. Vzz is the tensor's principal value of largest size. A coupling is the size of eQVzz/h, for the isotope's tabulated quadrupole moment Q (Stone, IAEA, INDC(NDS)-0833, 2021). A site's number counts its element's sites in the structure's order.", "Spin–orbit coupling is left out, which can move the gradients at and beside U and Sb. In our tests it moved some heavy elements' by next to nothing, and Bi's in Bi₂Se₃ by over half.", "The gradients are those of the magnetic state, whose order, uneven filling of the orbitals or slight distortion can give a site a gradient or an asymmetry that the structure's symmetry forbids. Where it makes a site's atoms differ, the largest is given. An NQR line leaves out the hyperfine field of that order, which would split it.", "The remaining notes are on the crystal's structure and ground state.", "A partly filled 5f shell has several states in r²SCAN, and a calculation can end in one that is up to 0.1 eV per atom above the lowest, with another gap and another ranking of the magnetic orders. In our tests, r²SCAN's volumes for metals with moments on uranium ran from 4% too small to 7% too large.", "DFT can miss strong correlation in the 5f bands of uranium, so the real states at the Fermi level may be quite different.", "r²SCAN+rVV10 can give a metal moments that are too large, or that the real one lacks, and can choose the wrong order."], "caution": "Some of these results are doubtful; see the notes after them.", "structure": {"cell": {"a": 9.294, "c": 6.244}, "sites": [["U", "6g", 0.3865, 0, 0.25], ["Sc", "2b", 0, 0, 0], ["Sb", "4d", "1/3", "2/3", 0], ["Sb", "6g", 0.7334, 0, 0.25]], "relaxed_in": "r²SCAN+rVV10", "starting_structure": "a measured one from the Crystallography Open Database"}, "values": {"sites": {"U": {"Vzz_1e21_V_per_m2": null}, "Sc": {"Vzz_1e21_V_per_m2": -0.63, "asymmetry": 0.0, "isotope": "45Sc", "quadrupole_coupling_size_MHz": 3.35, "highest_NQR_line_MHz": 0.717}, "Sb1": {"Vzz_1e21_V_per_m2": 27.9, "asymmetry": 0.0, "Vzz_axis": "along c (towards a neighbouring Sb)", "isotope": "121Sb", "quadrupole_coupling_size_MHz": 366, "highest_NQR_line_MHz": 110}, "Sb2": {"Vzz_1e21_V_per_m2": 5.01, "asymmetry": 0.08, "Vzz_axis": "along c", "isotope": "121Sb", "quadrupole_coupling_size_MHz": 65.8, "highest_NQR_line_MHz": 19.7}}}, "ground_state": {"method": "r²SCAN+rVV10", "program": "dft", "energy_above_hull_meV_per_atom": 0, "magnetic_order": "ferromagnetic", "kind_of_order_is_decided_in_this_method": false}, "notes_on_the_results": {"notes": ["In 10²¹ V/m², Vzz comes out as −7.33 (asymmetry 0.59) at U. That isn't given as a value, since the f shell may be partly filled, and this calculation can't be relied on for which of its orbitals are filled.", "By Löwdin's projections, Sb1's p orbital along the axis of Vzz holds 0.97 electrons, and the two across it 1.21 each on average; Sb2's p orbital along the axis of Vzz holds 1.18 electrons, and the two across it 1.21 each on average. These counts move charge from anions to cations, so they compare only between sites with like neighbours, and to about 0.03 electron. In our tests such counts followed large changes of a gradient, but not always those of about 10%.", "At Sc, a coarser mesh of k-points may change the gradient by up to a quarter, or by 0.04 × 10²¹ V/m² where it is small.", "The remaining notes are on the crystal's structure and ground state.", "The ground state's moments on uranium are the spins alone, without the orbital moments that spin–orbit coupling brings. The real moments on uranium, and their order, may be quite different, and in many such metals they vanish.", "The magnetic order is undecided, since the lowest states are too close to rank with confidence."]}, "run_times": {"this_property": ["r²SCAN+rVV10 single point with electric field gradients, 2 runs (18 atoms, spin-polarised): 98 s (216 k-points) and 2.6 min (490 k-points) on 16 vCPUs (AMD EPYC).", "r²SCAN+rVV10 single point (18 atoms, 288 k-points, spin-polarised): 2.1 min on 16 vCPUs (AMD EPYC).", "Together these used 1.7 vCPU-hours."]}}